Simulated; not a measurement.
{"formula": "ThSi", "space_group": "Pnma", "property": "relaxed structure and ground state", "method": {"name": "r²SCAN+D4", "program": "dft", "in_general": "The crystal is relaxed with density functional theory in a plane-wave PAW code, using r²SCAN+D4, with spin. That is r²SCAN, a meta-GGA functional, with the D4 correction for dispersion forces. DFT starts from a learned potential's guess (PET-MAD or PET-OMat) where that lies near the starting structure, and from the starting structure too where the guess goes far. A few collinear magnetic orders are tried wherever a moment survives, and the relaxation keeps the starting symmetry unless such an order lowers it. All this is at 0 K, for perfectly ordered crystals, without zero-point energy, spin–orbit coupling or a Hubbard U. D4 adds an attraction between pairs of atoms, whose strength goes by their elements, their numbers of neighbours and their estimated charges, and a term for triples. For many elements the pairs' strength can change abruptly with the number of neighbours, which put steps of up to 40 meV per atom in the energies of their measured crystals as we scaled the cells. Such steps turned up with Be, Na, Mg, K, Ca, Cr, Mn, Fe, Co, Ni, Rb, Sr, Tc, Ru, Pd, In, Sn, Cs, Ba, Eu, Re, Os, Tl and Pb, though seldom with some of them. Smaller ones, of up to about 7 meV per atom, also turned up with some of the other elements, most often Mo and W."}, "notes": ["Thorium has no stable isotope, so this crystal is radioactive."], "structure": {"cell": {"a": 7.971, "b": 4.109, "c": 5.899}, "sites": [["Th", "4c", 0.1798, 0.25, 0.123], ["Si", "4c", 0.0378, 0.25, 0.6257]], "relaxed_in": "r²SCAN+D4", "starting_structure": "a measured one from the Crystallography Open Database", "before_relaxation": {"space_group": "Pnma", "cell": {"a": 7.88, "b": 4.15, "c": 5.89}, "sites": [["Th", "4c", 0.18, 0.25, 0.13], ["Si", "4c", 0.03, 0.25, 0.61]]}}, "values": {"volume_Å3_per_atom": 24.15, "density_g_per_cm3": 8.94, "formation_energy_eV_per_atom": -0.73, "band_gap_eV": 0.0, "magnetic_order": "none"}, "measured": ["Measured at an unlisted temperature: a = 7.880 Å, b = 4.150 Å and c = 5.890 Å (Jacobson et al., Journal of the American Chemical Society 78, 4850, 1956; COD 4124657). The relaxed volume is 0.3% larger. In the measured cell, the relaxed fractional coordinates put every atom within 0.12 Å of its measured place. One Si atom's 2 nearest Si in the measured crystal lie at a mean of 2.49 Å, and in the relaxed one the same atoms lie at a mean of 2.60 Å. Either the calculation or the measurement may be at fault, since published coordinates are often much less sure than the cell."], "notes_on_the_results": {"notes": ["Relaxed ThSi: space group Pnma, 8 atoms in the primitive cell, 24.15 Å³ per atom, 8.94 g/cm³", "Neighbours: Th has 7 Si at 3.05 to 3.21 Å and 6 Th (4 at 3.76 and 2 at 3.81 Å). Si has 2 Si at 2.60 Å (104° apart) and 7 Th at 3.05 to 3.21 Å.", "Formation energy: −0.730 eV per atom, from fcc Th (space group Fm-3m) and Si (space group Fd-3m).", "Magnetism: no moments. No lower state came from starting with parallel or opposed spins.", "Band gap (r²SCAN+D4): none, so it is a metal. The density of states at the Fermi level, averaged over about 0.1 eV, is 0.56 per eV per atom."]}, "run_times": {"this_calculation": ["r²SCAN+D4 single point, 10 runs (8 atoms): from 9 s (180 k-points, light settings) to 27 s (180 k-points, spin-polarised, light settings) on 4 vCPUs, summing to 3.0 min.", "r²SCAN+D4 single point, 2 runs (16 atoms, 90 k-points, spin-polarised, light settings): 8 to 10 s each on 16 vCPUs (AMD EPYC).", "r²SCAN+D4 relaxation (8 atoms, 210 k-points, 6 steps): 13 s on 16 vCPUs (AMD EPYC).", "r²SCAN+D4 single point with band energies (8 atoms, 240 k-points, bands at 212 k-points): 8 s on 16 vCPUs (AMD EPYC).", "Together these used 22 vCPU-minutes."]}}